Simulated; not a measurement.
{"material": "amorphous Ge₇₀Zr₃₀ oxide", "nominal_atomic_percent": {"Ge": 23.33, "O": 66.67, "Zr": 10.0}, "how_its_cells_were_made": "The learned potential PET-MAD-S 1.6 cooled 6 melts of about 100 atoms (starting temperature 3500 to 3700 K) at 78 to 81 K/ps, with its pressure corrected to DFT's, to 45% of their starting temperature, and then to 300 K in a few ps. VASP, in r²SCAN+rVV10 without spin, then relaxed each glass's atoms and volume at 0 K. Springs kept the hot anions from pairing. So fast a quench leaves more disorder than a real glass has, and the composition may really crystallise or unmix.", "cells": 6, "density": {"method": "The volume that VASP's r²SCAN+rVV10 gave after the learned potential's quench.", "known_error": "It was 4% from the measured density (root mean square) in 45 oxide glasses and dense films.", "g_per_cm3": 4.4}, "thermal_conductivity": {"method": "Calculated by the harmonic theory of Allen and Feldman, in r²SCAN+rVV10 without spin, by our plane-wave PAW DFT code. That relaxed each cell's atoms again at its volume, to 0.003 eV/Å, and found its force constants by perturbation theory, at 500 eV and Γ. They were interpolated to 4×4×4 wavevectors, with the long-ranged forces of the Born charges. A mode's diffusivity sums its couplings to the others by the heat flux, and we gave that sum's delta function a Gaussian's standard deviation of 1.1 to 1.2 meV, which is four spacings of the lower half of the modes. The modes have Bose–Einstein statistics, and the structure is frozen at every temperature. Anharmonicity, the long free paths of sound waves, any electrons' heat and a film's interfaces are left out.", "known_error": "It usually reads low, and it failed its check on films. For about 55 bulk oxide glasses at room temperature, it gave a median 0.8 of the measured value, and 0.65 to 1.1 for eight in ten. About a quarter of those were measured as diffusivities, which we multiplied by our own heat capacities. For 19 oxide and nitride films the median was 0.8 too, but that range was 0.5 to 1.6, and it predicted the changes between one laboratory's films no better than assuming none. In–Zn and In–Ga–Zn oxides read 0.45 to 0.75, and no oxide of Hf or Zr could be checked. Other temperatures are nearly unchecked, and the cold values can be much lower still, as Si₃N₄'s was at 100 K.", "numerical_tests": "In tests on three to fourteen oxide cells each, other k-points, a higher cutoff or HSE06 moved the value at 300 K by under 2%. Twice the atoms moved Al₂O₃'s by 2%, and SiO₂'s by −1 ± 8%. VASP's force constants, with our own sum, agreed within 3% in two cells.", "at_300_k_w_per_m_k": 0.694, "its_standard_error_over_the_cells": 0.02, "by_cell_at_300_k_w_per_m_k": {"1": 0.676, "2": 0.674, "3": 0.694, "4": 0.62, "5": 0.765, "6": 0.733}, "thermal_diffusivity_at_300_k_mm2_per_s": 0.324, "by_temperature_w_per_m_k": {"100 K": 0.388, "150 K": 0.513, "200 K": 0.594, "250 K": 0.652, "300 K": 0.694, "400 K": 0.748, "500 K": 0.78, "600 K": 0.799}}, "minimum_thermal_conductivity": {"method": "Cahill and Pohl's formula, for comparison, with the speeds of sound from Voigt's averages of VASP's r²SCAN+rVV10 elastic constants. For those a learned potential proposed how the ions follow a strain.", "known_error": "For about 75 oxides and nitrides, the value at 300 K was a median 1.0 times the measured one, and 0.7 to 1.6 for eight in ten. Such cells' Young's moduli average about a fifth under the measured ones, so the speeds are probably a tenth low.", "longitudinal_and_transverse_speeds_km_per_s": [4.62, 2.58], "at_300_k_w_per_m_k": 0.86, "at_high_temperature_w_per_m_k": 0.94}, "thermodynamics": {"method": "Our harmonic sums over the same r²SCAN+rVV10 modes of our DFT code, at constant volume.", "known_error": "They weren't checked against measurements. They leave out anharmonicity, expansion, the glass transition and the configurational entropy.", "heat_capacity_j_per_g_k": {"100 K": 0.202, "150 K": 0.302, "200 K": 0.38, "250 K": 0.44, "300 K": 0.487, "400 K": 0.55, "500 K": 0.588, "600 K": 0.613}, "vibrational_entropy_at_300_k_j_per_k_and_mole_of_atoms": 18.8, "zero_point_energy_mev_per_atom": 76.0}, "vibrations": {"method": "Our sums over the same harmonic r²SCAN+rVV10 modes and Allen–Feldman diffusivities of our DFT code, with the cells pooled. A participation ratio is 1 where all atoms share a mode's energy equally.", "known_error": "They weren't checked against measurements. In four cells of various glasses, VASP's wavenumbers agreed within about 5 cm⁻¹ (root mean square). So small a cell describes the lowest band poorly, and overstates a localised mode's participation ratio.", "columns": ["per cent of the modes", "their mean diffusivity in mm²/s", "per cent of the conductivity at 300 K", "their mean participation ratio at Γ", "per cent of the infrared intensity at Γ, by the Born charges of every cell"], "by_wavenumber_per_cm": {"0 to 100": [8.5, 0.626, 22.6, 0.37, 0.6], "100 to 200": [17.5, 0.422, 30.4, 0.42, 3.3], "200 to 300": [17.9, 0.328, 22.5, 0.44, 11.0], "300 to 400": [12.7, 0.227, 10.0, 0.38, 11.7], "400 to 500": [10.1, 0.168, 5.0, 0.23, 13.2], "500 to 600": [8.9, 0.157, 3.5, 0.18, 13.8], "600 to 700": [5.8, 0.145, 1.7, 0.12, 11.5], "700 to 800": [6.5, 0.156, 1.6, 0.14, 16.1], "800 to 900": [8.0, 0.204, 2.1, 0.17, 14.1], "900 to 1000": [4.0, 0.127, 0.5, 0.09, 4.4], "1000 to 1100": [0.2, 0.045, 0.0, 0.02, 0.3]}}, "dielectric_response": {"method": "Perturbation theory in r²SCAN+rVV10 by our DFT code, on a shifted 2×2×2 mesh, with the ions' part from the harmonic modes at Γ. One soft mode can dominate that part in a cell, so these are medians over every cell.", "known_error": "These weren't themselves checked against measurements. In 356 oxide cells both constants were a median 2% above those of a method in VASP, whose static constant erred by about 25% against measured oxides. That one was 1.6 to 1.8 times too high for five of nine films with much La or Zr, and only 0.4 to 0.6 of the four highest measured constants, those of Nb₂O₅, SrTa₂O₆, LaLuO₃ and a bismuth borate.", "electronic_dielectric_constant": 3.33, "static_dielectric_constant": 10.1, "mean_born_charges_e": {"Ge": 3.51, "O": -1.96, "Zr": 4.85}}, "run_times": ["r²SCAN+rVV10 relaxation, perturbation theory with a field and Allen–Feldman sums in our DFT code, 6 runs (99 to 102 atoms): 554 to 655 s each on 16 vCPUs (AMD EPYC)."]}